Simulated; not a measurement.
{"formula": "NH4Te2·NH3", "space_group": "P1", "property": "optical response and colour of a metal", "method": {"name": "r²SCAN+rVV10", "program": "dft", "known_error": "In our tests on 21 metals, its reflectance near 633 nm missed the measured one by 4 percentage points in the median, but by 19 to 28 in copper, TiN and AuAl₂, and in an earlier test by 38 in VN."}, "notes": ["The spectrum is that of independent particles, without local fields or spin–orbit coupling. The free electrons' damping isn't calculated, but taken as 0.1 eV. The transitions between bands are smeared by 0.1 eV, and their lifetimes, which would smooth peaks and dips, are left out.", "A reflectance is a flat surface's at normal incidence, and the colour is that of its mirror reflection in daylight. They and ε are means over polarisations. The film is free-standing and has that mean ε, and the sunlight is AM1.5G. The sphere is far smaller than the wavelength, and a value for a range is a mean over photon energy. The dip is the lowest clear local minimum from 390 to 750 nm, and its place is only rough.", "The lowest plasmon is taken as the first energy at which ε₁ rises through zero with an ε₂ under 2, or under 5 if that zero is sharp. The strongest peak of energy loss can lie far higher. Over 8 eV ε₁ often grazes zero, so the plasmon can be many eV wide, and another zero could have counted. Its energy hasn't been tested against measurement."], "caution": "Some of these results are doubtful; see the notes after them.", "values": {"unscreened_plasma_energy_of_free_electrons_eV": 3.12, "least_unscreened_plasma_energy_over_polarisations_eV": 0.42, "polarisation_of_plasmon_and_onset": "in the direction in which the crystal conducts best", "lowest_plasmon_eV": 9.3, "interband_onset_eV": 1.45, "reflectance_percent": {"450 nm": 26, "550 nm": 21, "633 nm": 15, "650 nm": 14}, "permittivity_at_633_nm": {"ε1": 5.0, "ε2": 1.4}, "dip_in_reflectance": {"wavelength_nm": 680, "reflectance_percent": 13}, "interband_ε2": {"0.5 eV": 0.38, "0.75 eV": 0.42, "1 eV": 0.31, "1.25 eV": 0.18, "1.5 eV": 0.65, "2 eV": 1.5, "3 eV": 2.1, "5 eV": 2.7}, "colour_CIELAB": {"L*": 53, "a*": -7, "b*": -9, "C*": 11}, "sunlight_absorbed_by_an_opaque_piece_percent": 74, "daylight_through_a_10_nm_film_percent": 65, "width_of_hyperbolic_range_eV": 1.21, "absorption_of_a_small_sphere_in_water_um2_per_um3": {"400 to 700 nm": 9.3, "700 to 1350 nm": 8.4}, "mean_interband_ε2_from_800_to_2500_nm": 0.36}, "structure": {"cell": {"a": 4.892, "b": 5.17, "c": 6.106, "alpha": 98.58, "beta": 94.15, "gamma": 102.18}, "sites": [["N", "1a", 0, 0, 0], ["N", "1a", 0.3282, 0.4594, 0.9228], ["H", "1a", 0.1268, 0.1901, 0.9647], ["H", "1a", 0.1197, 0.9304, 0.1133], ["H", "1a", 0.2373, 0.5389, 0.801], ["H", "1a", 0.383, 0.5994, 0.0642], ["H", "1a", 0.5085, 0.4194, 0.8677], ["H", "1a", 0.8256, 0.0321, 0.073], ["H", "1a", 0.9403, 0.8615, 0.856], ["Te", "1a", 0.5392, -0.002, 0.4698], ["Te", "1a", 0.8171, 0.5256, 0.4449]], "relaxed_in": "r²SCAN+rVV10", "starting_structure": "a guess, made by putting other elements into another crystal's structure, and relaxing or resizing it with learned potentials"}, "ground_state": {"method": "r²SCAN+rVV10", "program": "dft", "energy_above_hull_meV_per_atom": 10, "magnetic_order": "none"}, "notes_on_the_results": {"notes": ["The free electrons' plasma energy is 3.12 eV (5.2 at 3° from b, 1.3 nearly perpendicular to the bc plane and 0.4 perpendicular to the ab plane). The plasmon is given for light polarised in the direction in which the crystal conducts best. That polarisation's ε₁ first rises through zero at 1.63 eV, but with an ε₂ of 3.0 that is too damped to count as a plasmon. With such a loss a zero counts only if its width is under a fifth of its energy, and this one's width is 0.55 eV. The lowest zero that is sharp, or has little loss, is the plasmon at 9.30 eV.", "Up to 8 eV, the mean ε₂ of the transitions between bands has local peaks of 0.43 at 0.7 eV, 6.1 at 2.4 eV, 4.7 at 4.0 eV and 5.5 at 6.5 eV. For light polarised in the direction in which the crystal conducts best, the ε₂ of the transitions between bands first reaches 1 at 1.45 eV. A clear window, in which it stays under 1 just above the plasmon, is looked for only where the plasmon lies under 5 eV.", "At 633 nm, by axis, ε is 3.1 + 1.1i at 39° from a, 4.0 + 0.04i nearly perpendicular to the ab plane and 7.8 + 3.1i at 51° from b. Depending on the polarisation, the reflectance runs from 9 to 24%, a contrast of 15 points.", "Between 0.5 and 5 eV, a small sphere of it in water absorbs with its most prominent peak at 1.43 eV, where its cross-section for each volume is 33 μm² per μm³ and ε is −3.6 + 1.6i for the polarisation that absorbs most. The sphere's plasmon needs ε₁ near −3.5 and a small ε₂.", "From 0.3 eV, the lowest energy that is looked at, to 1.51 eV the crystal is hyperbolic: ε₁ is negative for one polarisation and positive for another, and in both larger in size than ε₂. The loss matters least at 0.94 eV, where ε is −23 + 4.0i along b and 3.7 + 0.10i perpendicular to the ab plane. Its upper end is set by the negative ε₁, and just beyond it ε is −1.9 + 1.9i at 12° from b.", "Local fields would change ε most for light polarised perpendicular to its chains. Its free electrons move almost only along one direction. Such a metal often opens a gap by a Peierls distortion, which needs a larger cell or less symmetry than the relaxation allows."]}, "run_times": {"this_property": ["r²SCAN+rVV10 single point with independent-particle optics (11 atoms, 462 k-points, 231-point k-mesh for the optics, 72 bands, k·p interpolation between the k-points): 40 s on 16 vCPUs (Intel Xeon)."]}}